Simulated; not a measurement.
{"formula": "In2Cr3F8", "space_group": "P-1", "property": "band gap and magnetic moments under pressure", "method": {"name": "r²SCAN+U+rVV10 (U = 1 eV on Cr), from cells of slightly less and more volume with the shape and atoms relaxed, at 0 K", "program": "dft", "known_error": "In our tests of r²SCAN on nine mostly stiff crystals without moments, the gap's dE/d ln V was on average 1.0 eV from the measured one and its dE/dP 7 meV per GPa, though a soft crystal's error per GPa can be many times that, and those tests say nothing of a magnet's slopes."}, "notes": ["Its molecules, chains or layers are only weakly bound to one another, so the modulus, and any slope per GPa, is rough.", "The remaining notes are on the crystal's structure and ground state.", "In our tests on five chlorides and bromides, the gap in r²SCAN with a U was up to 1.5 eV too narrow. We have tested no fluoride, whose gap may be several eV too narrow.", "r²SCAN+U+rVV10 can choose the wrong magnetic order, or give one to a crystal that really has none."], "caution": "Some of these results are doubtful; see the notes after them.", "structure": {"cell": {"a": 5.44, "b": 5.856, "c": 7.681, "alpha": 66.29, "beta": 84.86, "gamma": 77.6}, "sites": [["In", "2i", 0.0996, 0.678, 0.5995], ["Cr", "1a", 0, 0, 0], ["Cr", "2i", 0.4672, 0.2513, 0.0614], ["F", "2i", 0.203, 0.8902, 0.8048], ["F", "2i", 0.1727, 0.3642, 0.9003], ["F", "2i", 0.3339, 0.8628, 0.1306], ["F", "2i", 0.2896, 0.3027, 0.2722]], "relaxed_in": "r²SCAN+U+rVV10 (U = 1 eV on Cr)", "starting_structure": "a calculated one from the Alexandria database"}, "values": {"gap_slope_with_pressure_meV_per_GPa": null, "gap_slope_with_log_volume_eV": null, "least_direct_gap_slope_with_log_volume_eV": null, "log_moment_slope_with_log_volume": 0.1, "hydrostatic_bulk_modulus_GPa": 15.3}, "ground_state": {"method": "r²SCAN+U+rVV10", "program": "dft", "energy_above_hull_meV_per_atom": 148, "band_gap_eV": 1.67, "magnetic_order": "antiferromagnetic"}, "notes_on_the_results": {"notes": ["With 2% less and more volume (steps of 0.02 in ln V), and the shape and atoms relaxed, in the same magnetic order, the pressure changes by +0.32 and −0.29 GPa, which is a bulk modulus of 15.3 GPa. Each 1% of volume changes a by 0.13%, b by 0.34% and c by 0.40%, and the angles too.", "The r²SCAN+U+rVV10 gap changes by −30 meV when squeezed and by +42 meV when stretched. Those make no single slope. The squeezed side alone gives a dE/d ln V of 1.48 eV and the stretched side 2.10, and neither counts as a result.", "The least direct gap changes by −28 meV when squeezed and by +41 meV when stretched. Those make no single slope. The squeezed side alone gives a dE/d ln V of 1.39 eV and the stretched side 2.04, and neither counts as a result.", "The integral of the spin density's size, which is 0.89 μB per atom, changes by −0.19% when squeezed and by +0.21% when stretched, so d ln m/d ln V is 0.10.", "The remaining notes are on the crystal's structure and ground state.", "The crystal's relaxation moved far from the starting structure.", "The lowest calculated mixture of competing phases rests on the fitted energy of Cr, with which that metal's compounds are usually off by 0.1 eV for each of its atoms, and seldom by over 0.3. Alloys and other metal-rich compounds of Cr are left out in r²SCAN+U+rVV10, and one of them might lower the mixture."]}, "run_times": {"this_property": ["r²SCAN+U+rVV10 relaxation in a fixed cell, 11 runs (26 atoms, 96 k-points, spin-polarised): from 59 s (1 step) to 3.8 min (6 steps) on 16 vCPUs (AMD EPYC), summing to 28 min.", "r²SCAN+U+rVV10 single point with band energies, 3 runs (26 atoms, 96 k-points, bands at 83 k-points, spin-polarised): 56 to 66 s each on 16 vCPUs (AMD EPYC), summing to 3.1 min.", "Together these used 8.3 vCPU-hours."]}}